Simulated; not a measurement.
{"property": "how strain changes a point defect's energies", "host": "C11b MoSi2", "formula": "MoSi2", "defect": "Sn on a site of Mo", "symbol": "Sn_Mo", "method": "Plane-wave PAW DFT, in a supercell of 108 sites with 6×6×4 k-points, Methfessel–Paxton smearing of 0.2 eV and the defect's own symmetry, at 0 K and without vibrations, dispersion or spin–orbit coupling. It started on that site and was rattled and relaxed, and no other site was searched. PBEsol relaxed the atoms to 0.005 eV/Å without strain, and to 0.01 at each strain of the series. r²SCAN and RPBE each moved the atoms again, without strain. Each method has its own lattice and elastic constants, and its cutoff's middle is 390 eV in PBEsol, 450 eV in r²SCAN and 390 eV in RPBE. Each relaxed cell was searched for lower electronic states of that symmetry. A strained one starts from the unstrained structure and magnetic order, so another form may come lower under strain. Dipoles come from the stress less the perfect supercell's, averaged over the defect's own symmetry.", "known_error": "On about 4×4×4 k-points the main method (PBEsol, or RPBE in Fe, Co and Ni) missed 63 measured volumes of solutes and vacancies in elemental metals by just over 25% of their mean size on average, with every clear sign right, which narrowly fails a mark that was set beforehand. It was worst in iron and for both vacancies that were checked, whose contractions came out about twice the measured ones. No compound was checked. The series' departures from straight lines depend on the k-mesh, and are unsure.", "definitions": "Strain and stress are positive in tension. The conventional cell's a lies along x and its b in the plane of x and y, and tensors are listed as xx, yy, zz, yz, xz and xy. The elastic dipole is minus the formation energy's slope in the strain, with the atoms' chemical potentials fixed. The relaxation volume is that energy's slope in the pressure, where 1 Å³ is 6.24 meV/GPa. It's the crystal's change of volume at a fixed number of sites. An atom's listed neighbours are only its nearest, and may leave out bonds that are over about a tenth longer. Under biaxial strain the crystal is a film on the named plane with a free face, and under uniaxial stress a bar along the named direction with free sides, both by linear elasticity.", "notes": ["In this host the slopes under biaxial strain or uniaxial stress may depend on the k-mesh. In three of eight repeats on a finer k-mesh in non-cubic metals, a single defect's slope under biaxial strain or uniaxial stress moved by 12 to 17%, while its volume held."], "host_crystal": {"space_group": "I4/mmm", "a_b_c_Å": {"PBEsol": [3.19, 3.19, 7.82], "r²SCAN": [3.202, 3.202, 7.818], "RPBE": [3.231, 3.231, 7.904]}, "volume_per_atom_Å3": {"PBEsol": 13.27, "r²SCAN": 13.36, "RPBE": 13.75}, "bulk_modulus_GPa": {"PBEsol": 219, "r²SCAN": 218, "RPBE": 198}, "elastic_constants_in_PBEsol_GPa": {"C11": 416, "C12": 121, "C13": 95, "C33": 523, "C44": 206, "C66": 201}}, "structure_in_PBEsol": {"point_group_within_0.04_Å": "4/mmm", "in_words": "One Sn has 10 Si at 2.73 to 2.76 Å, and lies on a site of Mo, which in the perfect crystal has 10 neighbours at a mean 2.60 Å.", "nearest_atoms_Å": ["Sn 0.00 0.00 0.00", "Si 0.00 0.00 2.73", "Si 0.00 0.00 -2.73", "Si 1.71 -1.71 -1.34", "Si 1.71 -1.71 1.34", "Si -1.71 1.71 -1.34", "Si -1.71 1.71 1.34", "Si -1.71 -1.71 -1.34", "Si -1.71 -1.71 1.34", "Si 1.71 1.71 -1.34", "Si 1.71 1.71 1.34"]}, "Bader_charges_and_volumes_in_PBEsol": "Sn +0.30 e and 16.6 Å³; the perfect host's Mo +0.04 e and 14.7 Å³; the perfect host's Si -0.02 e and 12.6 Å³", "elastic_dipole_eV": {"PBEsol": [19.9, 19.9, 9.6, 0.0, 0.0, 0.0], "r²SCAN": [21.1, 21.1, 6.1, 0.0, 0.0, 0.0], "RPBE": [19.8, 19.8, 10.5, 0.0, 0.0, 0.0]}, "relaxation_volume_Å3": {"PBEsol": 12.4, "r²SCAN": 12.4, "RPBE": 13.9}, "slopes_of_the_formation_energy": {"meV_per_%_of_biaxial_strain": {"(0 0 1)": {"PBEsol": -364, "r²SCAN": -401, "RPBE": -360}}, "meV_per_%_of_strain_under_uniaxial_stress": {"[1 0 0]": {"PBEsol": -135, "r²SCAN": -153, "RPBE": -136}}}, "agreement_of_the_methods": "Each of the defect's volumes and slopes has 3 methods. Of the 3 that aren't close to zero, they agree on every sign, and their range is a median 11% of the largest size.", "series_in_PBEsol": {"hydrostatic_pressure": {"volume_change_%": [-1.5, 0.0, 1.5], "pressure_GPa": [3.39, 0.0, -3.16], "defect": {"change_in_formation_energy_meV": [253, 0, -256], "mean_distance_from_Sn_to_its_10_nearest_Si_Å": [2.741, 2.759, 2.776]}}, "biaxial_strain_on_(0 0 1)": {"strain_%": [-2.0, -1.0, 0.0, 1.0, 2.0], "stress_GPa": [-10.84, -5.22, 0.0, 4.82, 9.27], "volume_change_per_unit_strain": 1.64, "defect": {"change_in_formation_energy_meV": [642, 342, 0, -386, -814], "mean_distance_from_Sn_to_its_10_nearest_Si_Å": [2.725, 2.742, 2.759, 2.775, 2.791]}}, "uniaxial_stress_along_[1 0 0]": {"strain_%": [-1.0, 0.0, 1.0], "stress_GPa": [-3.78, 0.0, 3.65], "volume_change_per_unit_strain": 0.61, "defect": {"change_in_formation_energy_meV": [118, 0, -150], "mean_distance_from_Sn_to_its_10_nearest_Si_Å": [2.752, 2.759, 2.764]}}}, "run_times": ["PBEsol relaxation, in the DFT code (108 atoms): 27 s on 32 vCPUs (Intel Xeon).", "PBEsol relaxation and search for lower states of the perfect supercell, in the DFT code (108 atoms): 67 s on 32 vCPUs (AMD EPYC).", "PBEsol relaxation and search for lower states, in the DFT code (108 atoms): 140 s on 32 vCPUs (AMD EPYC).", "PBEsol relaxations and searches for lower states under strain of the perfect supercell, in the DFT code, 3 runs (108 atoms): 133 to 243 s each on 32 vCPUs (AMD EPYC).", "PBEsol relaxations and searches for lower states under strain, in the DFT code, 3 runs (108 atoms): 312 to 456 s each on 32 vCPUs (AMD EPYC, Intel Xeon).", "r²SCAN relaxation and search for lower states of the perfect supercell, in the DFT code (108 atoms): 162 s on 32 vCPUs (AMD EPYC).", "r²SCAN relaxation and search for lower states, in the DFT code (108 atoms): 218 s on 32 vCPUs (AMD EPYC).", "RPBE relaxation and search for lower states of the perfect supercell, in the DFT code (108 atoms): 75 s on 32 vCPUs (AMD EPYC).", "RPBE relaxation and search for lower states, in the DFT code (108 atoms): 216 s on 32 vCPUs (Intel Xeon)."]}